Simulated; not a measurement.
{"film": "amorphous Ga–Zn oxide (Ga:Zn = 1:5)", "defect": "one H in an oxygen vacancy", "method": "Plane-wave PAW DFT in VASP 6.6.1, with the potentials In_d, Ga_d_GW, Zn, O and H, at 450 eV, in a periodic amorphous cell of about 72 metal atoms, made self-consistent at the one k-point (¼, ¼, ¼). Each run begins with a rough one in PBEsol, which in a charged cell gives a BRMIX warning, as it starts from neutral atoms. Every run is a single point at a structure that r²SCAN relaxed in our DFT code, in a cell that a learned potential had quenched. A defect's structure is a minimum from a search about one site. It needn't be the lowest there, nor its charge the stable one. The cell has one defect for about 100 O, and a uniform background cancels any charge. Its O are matched to the perfect film's by the least movement, which also names any vacant site, and a distance from the defect is from the nearest of that site and its H. r²SCAN and LAK are meta-GGAs, and HSE06 is a screened hybrid. A hyperfine coupling, as ESR or ENDOR sees it, is between the cell's one unpaired electron and a nucleus, with the atoms at rest, scalar relativity and no spin–orbit coupling. It has an isotropic (Fermi contact) part and a dipolar one, and its principal values include both. The core's polarisation is included for O, and left out for the metals. The nuclear g-factors are 5.586 for ¹H, −0.758 for ¹⁷O, 1.231 for ¹¹⁵In, 1.344 for ⁶⁹Ga and 0.350 for ⁶⁷Zn, from PySCF's table. An atom's spin is that within its own sphere, so the atoms' spins add up to less than one, and H's small sphere holds only about 37% of a neutral H atom's. The spread is the share of the atoms over which the spin lies, by the participation ratio of their spins' sizes. The pattern's standard deviation is that in field of all the ESR lines together, resolved splittings included, from the couplings of all the cell's In, Ga and H, taken as those isotopes, over all directions, at a g of 2 and in a much greater field. It isn't one line's width, and where one nucleus gives most of it, ESR may see separate lines. In, Ga and Zn count as bonded to O within 2.65, 2.35 and 2.5 Å, and to H within 2.45, 2.2 and 2.25, and H to O within 1.3.", "film's_making": "The film is modelled by 7 cubic, periodic and stoichiometric cells of 150 atoms, with no surface and no hydrogen of their own. A learned potential cooled each from a melt, at 30 K/ps from 1,900 to 700 K, at no pressure. Most compositions were cooled more slowly, but those like this one then tend to crystallise. 1 more of this film's cells was dropped for beginning to crystallise. r²SCAN relaxed the cells to zero pressure, though a cube keeps a shear stress of about 1 GPa, and aged them: it put a vacancy (neutral, and +2) or a proton at each O, or a hydride beside each metal atom, relaxed, undid that and relaxed again, and kept any form that was over 0.04 eV lower with no O–O or metal–metal bond. A wider search can still find lower ones. A sputtered or ALD film isn't made so, and its structure may differ.", "known_errors": "Such a form is almost never the stable one, and many sites have none. Of about 2,100, 99% lay over the mean of the two neighbouring charges in HSE06, and a neutral H atom by 1.7 to 3.2 eV. In eight small radicals in r²SCAN, each element's largest principal values were on average within 3% of those of PySCF with all electrons. In another, whose spin lies in a p orbital of O, r²SCAN's isotropic part there was 50% too large, and HSE06's 4%. At a Zn with spin in its d shell, the core's term that is left out can exceed the isotropic coupling. In six defects' cells in r²SCAN, four k-points moved the largest isotropic coupling by at most 3%, though in three the gap closed, so a larger cell, which wasn't tried, might not hold the electron so. LAK's and HSE06's values are at r²SCAN's structure, and would differ at their own. No second code has repeated a film.", "lab_check": "Against the largest principal values at ten nuclei, of interstitial Zn in ZnSe, H in CaF₂, muonium in MgO and the radicals ZnH, GaO and InO, HSE06's median miss was 5%, with eight within 30%, which passes our bars of 15% and three quarters. r²SCAN's was 5%, and LAK's 6%. But the only Ga and In among them, in GaO and InO, were 46 and 68% too small in HSE06, 30 and 44% in r²SCAN, and 10 and 12% in LAK. We found no measured coupling of a vacancy, or in a film.", "series": "Hyperfine couplings: single H atoms in oxygen vacancies in amorphous Ga–Zn oxide (Ga:Zn = 1:5)", "cell": {"name": "cell 3, site 119", "atoms_with_no_defect": "Ga12 Zn60 O78", "side_Å": 12.41, "film's_density_g/cm³": 5.27}, "charge": "0", "hydrogen_is": "H on metal", "metals_about_the_vacant_site_in_the_perfect_film": "GaZn2", "atoms_within_4_Å_of_the_defect_or_described_below,_by_their_numbers_in_this_cell,_xyz_in_Å": "the vacant site: -0.87 0.35 -0.03; H 149: 0.00 0.00 0.00; Zn 17: -0.40 -0.79 -1.42; Zn 65: 0.49 1.61 0.03; Ga 6: -2.49 0.65 0.71; O 135: -2.06 0.32 2.48; O 146: 0.89 -2.31 -1.29; O 122: -0.31 2.87 -1.25; O 93: 0.84 0.14 -2.74; O 94: 0.67 2.12 1.84; O 134: -2.12 -1.28 -2.24; O 78: 2.56 1.74 -0.25; O 133: -2.90 2.50 0.97; Zn 51: -0.13 0.95 3.09; Zn 40: -1.92 3.39 -0.42; O 81: -4.03 -0.45 0.29; Zn 53: 1.23 2.05 -2.54; Zn 54: 2.38 -2.64 0.04; Zn 66: 2.11 -1.41 -2.57; Zn 29: 2.55 1.94 1.82; Zn 15: 3.67 0.31 -0.77; Zn 57: -3.98 -0.97 -1.71; Zn 23: -2.37 -1.53 3.00; O 72: 0.67 -0.58 3.85; Zn 68: -4.77 3.14 1.48; Ga 10: -5.58 0.62 0.39", "about_this_form": ["In r²SCAN this form's highest filled level lies over the conduction edge or within 0.3 eV of it, so in a larger cell the band may take its electrons."], "electrons": "one more than O²⁻, OH⁻, H⁻ and H₂ need", "spin's_spread": {"r²SCAN": 0.03, "LAK": 0.03, "HSE06": 0.026}, "atom_with_the_most_spin_in_its_sphere": {"r²SCAN": "Ga 6", "LAK": "Ga 6", "HSE06": "Ga 6"}, "nuclei,_which_are_any_H_and_the_atoms_with_the_most_spin_or_contact_density": [{"nucleus": "¹H of atom 149", "neighbours_(and_how_many_O_each_metal_has)": "Zn at 1.67 Å (3 O), Zn at 1.69 Å (3 O); nearest O at 2.79 and 2.87 Å", "spin_in_s,_p_and_d": {"r²SCAN": "0.034 0.001 0.000", "LAK": "0.035 0.001 0.000", "HSE06": "0.032 0.001 0.000"}, "isotropic_coupling_MHz": {"r²SCAN": 138, "LAK": 139, "HSE06": 126}, "principal_values_MHz": {"r²SCAN": [135, 136, 145], "LAK": [136, 137, 146], "HSE06": [122, 123, 134]}}, {"nucleus": "⁶⁹Ga of atom 6", "neighbours": "O at 1.86, 1.91 and 1.93 Å; nearest metal Zn at 3.02 Å", "from_the_defect_Å": 1.8, "in_the_perfect_film": "O at 1.80, 1.85, 1.87 and 1.92 Å; nearest metal Zn at 3.04 Å", "moved_from_there_Å": 0.05, "spin_in_s,_p_and_d": {"r²SCAN": "0.170 0.109 -0.001", "LAK": "0.180 0.111 -0.004", "HSE06": "0.182 0.111 0.002"}, "isotropic_coupling_MHz": {"r²SCAN": 3368, "LAK": 3625, "HSE06": 3572}, "principal_values_MHz": {"r²SCAN": [3300, 3302, 3501], "LAK": [3551, 3553, 3772], "HSE06": [3500, 3502, 3714]}}, {"nucleus": "¹⁷O of atom 133", "neighbours_(and_how_many_O_each_metal_has)": "Ga at 1.91 Å (3 O), Zn at 1.92 Å (3 O), Zn at 2.04 Å (4 O), Zn at 2.33 Å (5 O)", "from_the_defect_Å": 3.12, "in_the_perfect_film": "Ga at 1.85 Å (4 O), Zn at 1.95 Å (4 O), Zn at 1.98 Å (4 O)", "moved_from_there_Å": 0.54, "spin_in_s,_p_and_d": {"r²SCAN": "0.010 0.058 0.000", "LAK": "0.010 0.063 0.000", "HSE06": "0.011 0.059 0.000"}, "isotropic_coupling_MHz": {"r²SCAN": -93, "LAK": -92, "HSE06": -98}, "principal_values_MHz": {"r²SCAN": [-82, -82, -117], "LAK": [-80, -80, -115], "HSE06": [-85, -85, -123]}}, {"nucleus": "¹⁷O of atom 81", "neighbours_(and_how_many_O_each_metal_has)": "Ga at 1.88 Å (4 O), Ga at 1.93 Å (3 O), Zn at 2.07 Å (4 O), Zn at 2.09 Å (4 O)", "from_the_defect_Å": 3.27, "in_the_perfect_film": "Ga at 1.89 Å (4 O), Ga at 1.92 Å (4 O), Zn at 2.06 Å (4 O), Zn at 2.12 Å (4 O)", "moved_from_there_Å": 0.09, "spin_in_s,_p_and_d": {"r²SCAN": "0.011 0.047 0.000", "LAK": "0.010 0.053 0.000", "HSE06": "0.011 0.047 0.000"}, "isotropic_coupling_MHz": {"r²SCAN": -101, "LAK": -99, "HSE06": -105}, "principal_values_MHz": {"r²SCAN": [-91, -92, -120], "LAK": [-89, -90, -119], "HSE06": [-94, -95, -125]}}, {"nucleus": "⁶⁷Zn of atom 65", "neighbours": "O at 1.89, 1.96 and 2.09 Å; H at 1.69 Å; nearest metal Zn at 2.71 Å", "from_the_defect_Å": 1.69, "in_the_perfect_film": "O at 1.87, 1.92, 1.98 and 2.34 Å; nearest metal Zn at 2.75 Å", "moved_from_there_Å": 0.49, "spin_in_s,_p_and_d": {"r²SCAN": "0.002 0.006 0.009", "LAK": "0.002 0.006 0.009", "HSE06": "0.002 0.007 0.008"}, "isotropic_coupling_MHz": {"r²SCAN": 8.5, "LAK": 7.5, "HSE06": 7.9}, "principal_values_MHz": {"r²SCAN": [5.2, 7.6, 12.6], "LAK": [4.3, 6.6, 11.7], "HSE06": [4.8, 7.1, 11.7]}}, {"nucleus": "⁶⁷Zn of atom 17", "neighbours": "O at 1.97, 2.00 and 2.04 Å; H at 1.67 Å; nearest metal Zn at 2.83 Å", "from_the_defect_Å": 1.67, "in_the_perfect_film": "O at 1.89, 1.98, 2.00 and 2.05 Å; nearest metal Zn at 2.83 Å", "moved_from_there_Å": 0.09, "spin_in_s,_p_and_d": {"r²SCAN": "-0.003 0.001 0.011", "LAK": "-0.003 0.000 0.012", "HSE06": "-0.002 0.002 0.010"}, "isotropic_coupling_MHz": {"r²SCAN": -12.3, "LAK": -13.5, "HSE06": -10.4}, "principal_values_MHz": {"r²SCAN": [-8.7, -13.4, -14.9], "LAK": [-9.9, -14.7, -16.0], "HSE06": [-7.1, -11.3, -12.8]}}, {"nucleus": "⁶⁷Zn of atom 68", "neighbours": "O at 1.92, 1.97, 1.99 and 2.04 Å; nearest metal Ga at 2.87 Å", "from_the_defect_Å": 5.03, "in_the_perfect_film": "O at 1.96, 1.98, 2.00 and 2.01 Å; nearest metal Ga at 2.85 Å", "moved_from_there_Å": 0.21, "spin_in_s,_p_and_d": {"r²SCAN": "0.004 0.002 0.002", "LAK": "0.003 0.002 0.002", "HSE06": "0.003 0.002 0.001"}, "isotropic_coupling_MHz": {"r²SCAN": 17.5, "LAK": 14.6, "HSE06": 15.1}, "principal_values_MHz": {"r²SCAN": [16.8, 17.0, 18.8], "LAK": [13.8, 14.0, 15.9], "HSE06": [14.5, 14.6, 16.3]}}, {"nucleus": "⁶⁹Ga of atom 10", "neighbours": "O at 1.81, 1.82, 1.86 and 1.88 Å; nearest metal Zn at 2.87 Å", "from_the_defect_Å": 4.73, "in_the_perfect_film": "O at 1.80, 1.82, 1.86 and 1.89 Å; nearest metal Zn at 2.85 Å", "moved_from_there_Å": 0.05, "spin_in_s,_p_and_d": {"r²SCAN": "0.002 0.001 0.001", "LAK": "0.002 0.001 0.001", "HSE06": "0.002 0.001 0.001"}, "isotropic_coupling_MHz": {"r²SCAN": 48.6, "LAK": 39.9, "HSE06": 40.3}, "principal_values_MHz": {"r²SCAN": [46.8, 47.3, 51.6], "LAK": [38.1, 38.5, 43.2], "HSE06": [38.5, 39.0, 43.3]}}], "ESR_pattern's_standard_deviation_mT": {"whole": {"r²SCAN": 134.6, "LAK": 144.9, "HSE06": 142.8}, "without_the_nucleus_that_adds_most": {"r²SCAN": 3.2, "LAK": 3.0, "HSE06": 2.8}}, "run_times": ["r²SCAN single point with spin, and hyperfine couplings, in VASP (150 atoms): 967 s on 16 vCPUs (Intel Xeon).", "LAK single point with spin, and hyperfine couplings, in VASP (150 atoms): 1,139 s on 16 vCPUs (AMD EPYC).", "HSE06 single point with spin, and hyperfine couplings, in VASP (150 atoms): 2,307 s on 32 vCPUs (Intel Xeon)."]}